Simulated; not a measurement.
{"formula": "YNi2Al2", "space_group": "I4/mmm", "property": "optical response and colour of a metal", "method": {"name": "r²SCAN", "program": "dft", "known_error": "In our tests on 21 metals, its reflectance near 633 nm missed the measured one by 4 percentage points in the median, but by 19 to 28 in copper, TiN and AuAl₂, and in an earlier test by 38 in VN."}, "notes": ["The spectrum is that of independent particles, without local fields or spin–orbit coupling. The free electrons' damping isn't calculated, but taken as 0.1 eV. The transitions between bands are smeared by 0.1 eV, and their lifetimes, which would smooth peaks and dips, are left out.", "A reflectance is a flat surface's at normal incidence, and the colour is that of its mirror reflection in daylight. They and ε are means over polarisations. The film is free-standing and has that mean ε, and the sunlight is AM1.5G. The sphere is far smaller than the wavelength, and a value for a range is a mean over photon energy.", "These are the figures of the magnetic order that is given, and can change much with that order. The plasma energy and colour can be far off if the moments are false.", "The lowest plasmon is taken as the first energy at which ε₁ rises through zero with an ε₂ under 2, or under 5 if that zero is sharp. The strongest peak of energy loss can lie far higher. Over 8 eV ε₁ often grazes zero, so the plasmon can be many eV wide, and another zero could have counted. Its energy hasn't been tested against measurement.", "The remaining notes are on the crystal's structure and ground state.", "Another structure of this formula, one from OQMD in space group I4/mmm too but with its atoms arranged differently, lies 6 meV per atom below the crystal."], "caution": "The crystal's structure or ground state is in some doubt; see the notes after the results.", "structure": {"cell": {"a": 4.056, "c": 19.75}, "sites": [["Y", "4e", 0, 0, 0.1284], ["Ni", "4d", 0, 0.5, 0.25], ["Ni", "4e", 0, 0, 0.4332], ["Al", "4c", 0, 0.5, 0], ["Al", "4e", 0, 0, 0.3125]], "relaxed_in": "r²SCAN", "starting_structure": "a calculated one from the Alexandria database"}, "values": {"unscreened_plasma_energy_of_free_electrons_eV": 5.09, "least_unscreened_plasma_energy_over_polarisations_eV": 4.62, "polarisation_of_plasmon_and_onset": "across c", "lowest_plasmon_eV": 15.05, "interband_onset_eV": null, "reflectance_percent": {"450 nm": 46, "550 nm": 49, "633 nm": 59, "650 nm": 61}, "permittivity_at_633_nm": {"ε1": -6.6, "ε2": 11}, "interband_ε2": {"0.5 eV": 52, "0.75 eV": 32, "1 eV": 28, "1.25 eV": 21, "1.5 eV": 14, "2 eV": 10, "3 eV": 8.4, "5 eV": 6.3}, "plasmonic_quality_−ε1/ε2_at_633_nm": 0.63, "colour_CIELAB": {"L*": 76, "a*": 6, "b*": 5, "C*": 8}, "sunlight_absorbed_by_an_opaque_piece_percent": 36, "daylight_through_a_10_nm_film_percent": 40, "width_of_hyperbolic_range_eV": 0.0, "absorption_of_a_small_sphere_in_water_um2_per_um3": {"400 to 700 nm": 25, "700 to 1350 nm": 5.8}, "mean_interband_ε2_from_800_to_2500_nm": 27}, "ground_state": {"method": "r²SCAN", "program": "dft", "energy_above_hull_meV_per_atom": 52, "magnetic_order": "ferromagnetic", "kind_of_order_is_decided_in_this_method": false}, "notes_on_the_results": {"notes": ["The free electrons' plasma energy is 5.09 eV (5.3 across c and 4.6 along c). The plasmon is given for light polarised across c, where the crystal conducts best. That polarisation's ε₁ first rises through zero at 3.33 eV, but with an ε₂ of 7.8 that is too damped to count as a plasmon. The lowest zero that is sharp, or has little loss, is the plasmon at 15.05 eV.", "For light polarised across c, the ε₂ of the transitions between bands is already over 1 at 0.3 eV, the lowest energy that is looked at, so no onset is given. A clear window, in which it stays under 1 just above the plasmon, is looked for only where the plasmon lies under 5 eV.", "At 633 nm, depending on the polarisation, it reflects 56% across c and 65% along c, a contrast of 9 points.", "The absorption of a small sphere of it in water has no strong, clear peak between 0.5 and 5 eV, but rises to 65 μm² per μm³ by 5 eV. The sphere's plasmon needs ε₁ near −3.5 and a small ε₂.", "From 3.97 eV to 4.18 eV, ε₁ is negative for one polarisation and positive for another, and that is the widest of several such stretches. But to count as hyperbolic it has to be larger in size than ε₂ in both, and no such range is 0.05 eV wide. Within that stretch it comes nearest at 4.08 eV, where ε is −0.77 + 7.8i across c and 0.50 + 8.0i along c.", "The remaining notes are on the crystal's structure and ground state.", "The magnetic order is undecided, since the lowest states are too close to rank with confidence. DFT often gives a metal weak moments that the real one lacks, so this one's may not be real."]}, "run_times": {"this_property": ["r²SCAN single point with independent-particle optics (10 atoms, 576 k-points, 137 bands, k·p interpolation between the k-points, spin-polarised): 88 s on 16 vCPUs (Intel Xeon)."]}}